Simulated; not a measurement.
{"formula": "Ag2MgGeO4", "space_group": "I-4", "property": "point defect", "of": {"defect": "Ge on Mg's site"}, "method": {"name": "r²SCAN supercell at one k-point, searched from several starting structures in PBEsol, relaxed in VASP, given its energies by single points in our DFT code, corrected for its size, and set against HSE06's band edges", "program": "VASP 6.6.1 for the supercells' structures, with our DFT code for their energies, our DFT code for the band edges and the permittivity, and pydefect 0.10.1 for the correction", "known_error": "This sort of defect wasn't checked systematically, but donors' levels deeper than 0.1 eV were 0.4 eV from measured ones on average, and anion vacancies' 0.6 eV; formation energies were 0.5 eV off for Schottky and Frenkel pairs, nearly all in halides, and a like calculation of neutral oxygen vacancies was 0.8 eV off. All those tests but the oxygen vacancies' had VASP's energies for the supercells, and not our DFT code's. The cells weren't relaxed again in our DFT code, which would usually change the energies only slightly."}, "notes": ["Charges from +2 to 0 were calculated, in a supercell of 64 atoms whose images lie 10.1 Å apart. There, at one mean-value k-point, away from Γ, VASP relaxed nine defect structures with PBEsol, and then, with r²SCAN, the best at each charge that the defect held. A relaxation stops, often at its first step in the second functional, once it is predicted to gain under 4 meV more in the first or 8 meV in the second, and that gain is counted. One that runs out of steps may have up to 50 meV left. The size correction (after Kumagai and Oba) uses a static permittivity of 8.4 to 12.4 by axis.", "Only the nearest neighbours are listed, so longer bonds may be left out.", "The remaining notes are on the crystal's structure and ground state.", "r²SCAN puts Cu's and Ag's filled d levels too high, so such a compound's gap is typically 0.8 to 1.5 eV too narrow, and can close."], "caution": "Some of these results are doubtful; see the notes after them.", "values": {"host_band_gap_eV": 1.98, "stable_charges": [2, 1, 0], "further_charges_may_be_stable": true, "transition_levels": [{"charges": "+2/+1", "above_valence_band_eV": 1.79, "below_conduction_band_eV": 0.19, "kind": "shallow donor"}, {"charges": "+1/0", "above_valence_band_eV": 1.93, "below_conduction_band_eV": 0.05, "kind": "shallow donor"}], "formation_energy_with_fermi_level_at_valence_band_top_eV": {"+2": -1.55, "+1": 0.24, "0": 2.17}, "formation_energy_with_fermi_level_in_mid_gap_eV": 0.43, "growth_for_these_energies": {"chemical_potentials_from_elements_at_0_K_eV": {"Ge": -4.87, "Mg": -5.88}, "in_equilibrium_with": ["the phases into which the crystal would decompose, in its place", "solid Ag₄GeO₄ (structure by analogy)", "solid Mg₂GeO₄ from the Materials Project", "solid Ag₅GeO₄ from the Materials Project", "solid MgGeO₃ from the Materials Project"]}}, "structure": {"cell": {"a": 5.054, "c": 8.599}, "sites": [["Ag", "2a", 0, 0, 0], ["Ag", "2c", 0, 0.5, 0.25], ["Mg", "2b", 0, 0, 0.5], ["Ge", "2d", 0, 0.5, 0.75], ["O", "8g", 0.1624, 0.2665, 0.6324]], "relaxed_in": "r²SCAN", "starting_structure": "a calculated one from the Alexandria database"}, "ground_state": {"method": "r²SCAN", "program": "our DFT code", "energy_above_hull_meV_per_atom": 42, "magnetic_order": "none"}, "notes_on_the_results": {"notes": ["Aligned by the mean electrostatic potential, HSE06's valence-band top lies 0.87 eV below r²SCAN's, and its conduction-band bottom 0.34 eV above r²SCAN's, whose gap is 0.78 eV with the supercell's settings. Unless it is said below, a deep level stays put while those edges move, so its depth changes by that edge's shift.", "The formation energies and levels are from single points in our DFT code with r²SCAN, at the same k-point, on the structures that VASP relaxed: the perfect cell's and the defect's at a charge of +2. The elements' energies are our DFT code's too, as the chemical potentials are. The structures, the spins, the orbitals that decide which states count and the band masses are VASP's. So are r²SCAN's own gap and band edges above.", "The level (+2/+1) is shallow: no deeper state of its electron was found by a search that began in PBEsol, and a hydrogen-like model with a calculated band mass of 0.31 free-electron masses binds it by roughly 0.19 eV. The level (+1/0) is shallow: no deeper state of its electron was found by a search that began in PBEsol, and a hydrogen-like model with a calculated band mass of 0.31 free-electron masses binds it by roughly 0.047 eV.", "At a charge of +2, it has 4 O at 1.78 Å, where Mg had 4 O at 1.95 Å.", "By these energies the crystal can't form from O₂ at 1000 K and 1 bar (−1.10 eV for O), so, of the growths that its competing phases allow, the one that needs the least of that gas is taken, whether or not it is the best. These energies put the crystal 42 meV per atom above its competing phases of other formulas, so it is taken as level with them, which narrows the chemical potentials' range or fixes them.", "No run was made at a negative charge, since the search stops where PBEsol shows no level of the defect's own for more electrons, so such a state isn't ruled out.", "With the Fermi level less than 0.77 eV above the valence-band top its energy is below zero, so it would form until it had pushed the Fermi level back."]}, "run_times": {"this_property": ["Our DFT code, r²SCAN single point, 3 runs: from 3 s (8 atoms, 75 k-points) to 82 s (64 atoms, 1 k-point, charged cell) on 4 vCPUs, summing to 1.9 min.", "Our DFT code, HSE06 single point with band energies (8 atoms, 128 k-points, bands at 1 k-point): 35 s on 16 vCPUs (Intel Xeon).", "Our DFT code, r²SCAN single point with band energies (8 atoms, 6×6×6 k-mesh, bands at 4 k-points): 6 s on 4 vCPUs (Intel Xeon 6975P-C).", "Our DFT code, r²SCAN DFPT Γ-point phonons, permittivity and Born charges with their ground state (8 atoms, 6×6×6 k-mesh, further k-points of its own for the field's response): 1.9 min on 4 vCPUs (AMD EPYC 9R45).", "pydefect, finite-size charge corrections, 6 runs: 2 to 3 s each on 4 vCPUs (AMD EPYC), summing to 14 s.", "Its runs, timed or not, include those on the perfect crystal, and any on an element, but not those behind its hull of competing phases."]}}